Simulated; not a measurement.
{"formula": "AcCoRhO6", "space_group": "P312", "property": "refractive index and optical absorption", "method": {"name": "r²SCAN+U by independent particles, moved to HSE06's gap, without excitons, local fields, phonons or spin–orbit coupling", "program": "dft", "known_error": "In our test on PbTe, whose gap spin–orbit coupling nearly closes, this method falsely made it a solar cell of 28% efficiency."}, "notes": ["Spin–orbit coupling, which is left out, may change the gap and this spectrum.", "The onsets share the error of HSE06's gap. In our one test on a magnet of a 4d or 5d metal HSE06's gap was about 2 eV wider than the measured one, and in 44 magnetic insulators of 3d metals it missed by 0.7 eV on average.", "The remaining notes are on the crystal's structure and ground state.", "The magnetic orders were compared without spin–orbit coupling, which is strong on Rh, and can change which is lowest.", "r²SCAN+U can choose the wrong magnetic order, or give one to a crystal that really has none."], "caution": "Some of these results are doubtful; see the notes after them.", "values": {"refractive_index_at_long_wavelengths": 3.23, "electronic_permittivity": 10.4, "refractive_index_at_589_nm": 1.25, "refractive_index_at_589_nm_by_polarisation": {"across c": 1.47, "along c": 0.94}, "birefringence_at_long_wavelengths": 0.338, "birefringence_at_589_nm": 0.525, "abbe_number": null, "onset_of_direct_absorption_at_1_per_μm_eV": 1.1, "onset_above_band_gap_eV": 0.35, "onset_of_direct_absorption_at_10_per_μm_eV": 1.27, "direct_absorption_at_589_nm_per_μm": 26, "efficiency_of_an_ideal_solar_cell_0.5_μm_thick_by_direct_absorption_percent": 19.1}, "structure": {"cell": {"a": 5.053, "c": 5.357}, "sites": [["Co", "1a", 0, 0, 0], ["Rh", "1c", "1/3", "2/3", 0], ["Ac", "1f", "2/3", "1/3", 0.5], ["O", "6l", 0.0412, 0.3262, 0.8021]], "relaxed_in": "r²SCAN+U (U = 2.3 eV on Co)", "starting_structure": "a calculated one from the Alexandria database"}, "ground_state": {"method": "r²SCAN+U", "program": "dft", "energy_above_hull_meV_per_atom": 73, "magnetic_order": "antiferromagnetic"}, "notes_on_the_results": {"notes": ["Spin–orbit coupling takes much of r²SCAN+U's gap, so this spectrum, which lacks it, may be far from the real one.", "Every transition is moved up by 0.67 eV, which makes the least direct gap 1.06 eV, as in HSE06. The band gap in HSE06 is 0.75 eV, and without phonons nothing is absorbed between the two.", "The transition across r²SCAN+U's least direct gap is forbidden or nearly so: its Kane energy 2|p|²/m is under 0.01 eV. No transition at that point up to 3.0 eV higher has a mean Kane energy of 1 eV.", "The polarisations' onsets lie close together: their spread, from where one reaches 1 per μm to where all do, is 0.01 eV.", "Up to 8 eV, the mean ε₂, smoothed by 0.1 eV, has peaks of 21 at 1.6 eV, 3.7 at 2.5 eV and 9.9 at 6.1 eV.", "Light of 589 nm lies above the direct gap, so the index there is the real part of a complex one, which we haven't tested and which can change fast with the wavelength. The mean index rises by 0.3353 from 656 to 486 nm, for an Abbe number of 0.8, which doesn't count, since the crystal absorbs at or near those wavelengths.", "Sunlight (AM1.5G) offers 57.4 mA/cm² above the band gap of 0.75 eV, of which a film 500 nm thick on a mirror, with no reflection at its front, absorbs 44.3 by direct transitions. With only the radiative loss of a perfect absorber with that gap, a film's efficiency would be 19.1%. That is as uncertain as the absorption near the edge.", "The shift exceeds the gap that it corrects, so the strength of the absorption near the edge is uncertain. Where that absorption is strong, the index is uncertain too, even at long wavelengths. In a magnet one shift for all transitions is crude, and those within an ion's own shell, which colour many such crystals, are missing.", "HSE06 can hold up moments and open a false gap in a compound of a 4d or 5d metal that is really a metal, as many ruthenates and molybdates are.", "If this gap lies between the filled and the empty d levels of Co, HSE06 may overstate it, since in pyrite it sets such levels over 1 eV farther apart than GW does (Zhang and Jiang, 2021, Front. Chem. 9, 747972). The onsets would then be too high, and the index too low.", "The remaining notes are on the crystal's structure and ground state.", "The crystal has moments on Rh, which has no U, and in our tests on such compounds so narrow a gap in r²SCAN+U was typically a seventh of HSE06's."]}, "run_times": {"this_property": ["HSE06 single point with band energies, 2 runs (18 atoms, 32 k-points, bands at 1 k-point, spin-polarised): 81 to 83 s each on 32 vCPUs (Intel Xeon).", "PBEsol+U single point, 7 runs (18 atoms, 12 k-points, spin-polarised): 13 to 30 s each on 4 vCPUs (Intel Xeon), summing to 2.5 min.", "PBEsol+U search for the lowest filling of the orbitals (18 atoms, 12 k-points, spin-polarised, light settings): 37 s on 4 vCPUs (Intel Xeon).", "r²SCAN+U single point with independent-particle optics, 2 runs (18 atoms, 500 k-points, spin-polarised): 78 s (1 k-point for the optics, 65 empty bands) and 26 min (97 empty bands, k·p interpolation between the k-points) on 16 vCPUs (Intel Xeon).", "Together these used 8.8 vCPU-hours."]}}